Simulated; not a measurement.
{"formula": "Ti2FePdSb2", "space_group": "I-42d", "property": "a calculation that gave no result", "of": {"calculation": "a core-hole calculation", "settings": {"element": "Ti", "functional": "hse06"}}, "method": {"name": "a core-hole calculation in HSE06, for the crystal as relaxed in r²SCAN", "program": "dft"}, "notes": ["The remaining notes are on the crystal's structure and ground state.", "r²SCAN's large moments can open a gap in a chalcogenide or pnictide of Fe, Co or Ni that is really a metal, as FeSe is, though a real gap may also be over twice as wide.", "r²SCAN can choose the wrong magnetic order, or give one to a crystal that really has none."], "structure": {"cell": {"a": 6.061, "c": 11.979}, "sites": [["Ti", "8d", 0.2342, 0.25, 0.125], ["Fe", "4a", 0, 0, 0], ["Pd", "4b", 0, 0, 0.5], ["Sb", "8d", 0.7635, 0.25, 0.125]], "relaxed_in": "r²SCAN", "starting_structure": "a calculated one from the Open Quantum Materials Database"}, "ground_state": {"method": "r²SCAN", "program": "dft", "energy_above_hull_meV_per_atom": 0, "magnetic_order": "ferrimagnetic"}, "notes_on_the_results": {"notes": ["The supercell needed more memory than a run is given here."]}, "run_times": {"this_calculation": ["HSE06 single point (12 atoms, 32 k-points, spin-polarised): 43 s on 16 vCPUs (AMD EPYC).", "HSE06 ΔSCF core-level binding energy from a ground state and a core-hole run, out of memory (48 atoms, 36 k-points, spin-polarised): 31 s on 32 vCPUs (AMD EPYC).", "Together these used 28 vCPU-minutes."]}}